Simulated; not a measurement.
{"formula": "SrSe", "space_group": "Fm-3m", "property": "relaxed structure and ground state", "method": {"name": "PBE", "program": "dft", "in_general": "The crystal is relaxed with density functional theory in a plane-wave PAW code, using PBE, a GGA functional, with spin. DFT starts from a learned potential's guess (PET-MAD or PET-OMat) where that lies near the starting structure, and from the starting structure too where the guess goes far. A few collinear magnetic orders are tried wherever a moment survives, and the relaxation keeps the starting symmetry unless such an order lowers it. All this is at 0 K, for perfectly ordered crystals, without zero-point energy, spin–orbit coupling, a Hubbard U or long-range dispersion forces."}, "values": {"volume_Å3_per_atom": 31.2, "density_g_per_cm3": 4.43, "formation_energy_eV_per_atom": -2.072, "band_gap_eV": 2.25, "least_direct_gap_eV": 2.82, "magnetic_order": "none"}, "structure": {"cell": {"a": 6.296}, "sites": [["Sr", "4a", 0, 0, 0], ["Se", "4b", 0.5, 0.5, 0.5]], "relaxed_in": "PBE", "starting_structure": "a measured one from the Crystallography Open Database", "before_relaxation": {"space_group": "Fm-3m", "cell": {"a": 6.23}, "sites": [["Sr", "4a", 0, 0, 0], ["Se", "4b", 0.5, 0.5, 0.5]]}}, "measured": ["Measured at an unlisted temperature: a = 6.230 Å (Wyckoff, Crystal Structures, volume 1, 1963; COD 9008729). The relaxed volume is 3.2% larger."], "notes_on_the_results": {"notes": ["Relaxed SrSe: space group Fm-3m, 2 atoms in the primitive cell, 31.20 Å³ per atom, 4.43 g/cm³", "Neighbours: Sr has 6 Se at 3.15 Å [SrSe₆ octahedron]. Se has 6 Sr at 3.15 Å.", "Formation energy: −2.072 eV per atom, from fcc Sr (space group Fm-3m) and trigonal Se (space group P3_121).", "Magnetism: no moments survive from a start with parallel spins.", "Band gap (PBE): 2.25 eV, indirect, from Γ to X. The least direct gap is 2.82 eV, at X."]}, "run_times": {"this_calculation": ["PBE single point, 2 runs (2 atoms): 1 s (5×5×5 k-mesh, spin-polarised) and 1 s (9×9×9 k-mesh) on 4 vCPUs (Intel Xeon).", "PBE relaxation (2 atoms, 5×5×5 k-mesh, 4 steps): 5 s on 4 vCPUs (Intel Xeon).", "PBE single point with band energies, 3 runs (2 atoms, 5×5×5 k-mesh): from 1 s (bands at 48 k-points) to 1 s (bands at 6 k-points) on 4 vCPUs (Intel Xeon), summing to 3 s.", "Together these used 40 vCPU-seconds."]}}